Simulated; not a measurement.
{"formula": "LiIrF6", "space_group": "R-3", "property": "Bader charges", "method": {"name": "r²SCAN, with Bader's analysis of the density", "program": "our DFT code", "known_error": "In our tests on over 100 crystals, our DFT code's and VASP's mean charges of an element differed by 0.01 e in the median, and by about 0.3 e at most, in perchlorates, where our DFT code's match a calculation with all the electrons."}, "notes": ["A Bader charge is not an oxidation state: in a salt it's usually smaller, and in an alloy it also counts how the atoms share the space.", "Our own script averages the atoms' charges, and gives any maximum of the density on a bond between two like atoms of a non-metal or metalloid to those atoms.", "The values leave out spin–orbit coupling.", "The remaining notes are on the crystal's structure and ground state.", "The magnetic orders were compared without spin–orbit coupling, which is strong on Ir, and can change which is lowest.", "r²SCAN can choose the wrong magnetic order, or give one to a crystal that really has none."], "caution": "The crystal's structure or ground state is in some doubt; see the notes after the results.", "values": {"mean_charges_e": {"Li": 0.93, "Ir": 2.55, "F": -0.58}, "mean_basin_volumes_Å3": {"Li": 3.0, "Ir": 10.8, "F": 14.1}}, "structure": {"cell": {"a": 4.995, "c": 13.638}, "sites": [["Li", "3a", 0, 0, 0], ["Ir", "3b", 0, 0, 0.5], ["F", "18f", 0.0133, 0.3753, 0.2477]], "relaxed_in": "r²SCAN", "starting_structure": "a measured one from the Crystallography Open Database"}, "ground_state": {"method": "r²SCAN", "program": "our DFT code", "energy_above_hull_meV_per_atom": 0, "magnetic_order": "antiferromagnetic"}, "notes_on_the_results": {"notes": ["The remaining notes are on the crystal's structure and ground state.", "In its magnetic order, a distortion strains the crystal by up to 1.0% and shifts atoms by up to 0.03 Å, which is averaged out in the structure that is given.", "Without a U, the gap in r²SCAN of a compound with moments on an open d shell can be several times too narrow.", "By the formula's charges, its Ir has four 5d electrons, and in an octahedron spin–orbit coupling usually leaves such an ion with no moment (J = 0). So the real crystal may well have no moments on Ir, and no order of them. In our tests K₂OsBr₆ and Ba₂YIrO₆ kept their moments even with the coupling, though both are really non-magnetic (Warzanowski et al., doi:10.1103/PhysRevB.108.125120, 2023; and Hammerath et al., arXiv:1707.06027, 2017)."]}, "run_times": {"this_property": ["Our DFT code, r²SCAN single point with Bader charges (32 atoms, 128 k-points, spin-polarised): 73 s on 16 vCPUs (AMD EPYC)."]}}